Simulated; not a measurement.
{"series": "Ions by the loss of Br from TeOₙBr2, in the gas", "what_changes": "the number of O ligands, n", "about": "These values are gathered from the members' own records, and the series may have further members that aren't given here. A pair of members is compared in the methods that have both. The methods disagree on it if two put it in opposite orders, each by more than any stated margin, and it's otherwise too close to tell if one is within that margin. Signs are counted likewise. A percentage is null where the mean size is within the margin. Agreement between methods doesn't show that they're right.", "quantities": [{"quantity": "the threshold at 0 K of dissociative attachment, with the electron on what is lost, in eV", "methods_and_checks": ["A threshold is the least energy that an electron has to bring for the parts at rest, with no barrier or resonance calculated, and a negative one means that the step gives out energy. Single points in PySCF, in a triple-zeta basis with diffuse functions (quadruple zeta for CCSD(T)), on ωB97X-D3(BJ) structures, with a shared spin–orbit shift and, unless the value is vertical, zero-point energy. A member may never have been made. Each ion has the lowest form that any start reached. Other isomers weren't searched for, and may lie lower. Thresholds of attachment aren't checked against measurements."], "members": [{"member": "e⁻ + TeBr2 → TeBr + Br⁻", "ωB97M-V": -1.3, "PBE0-D3(BJ)": -1.17, "r²SCAN-D4": -1.23, "B2GP-PLYP-D3(BJ)": -1.22, "CCSD(T)": -1.27}, {"member": "e⁻ + TeOBr2 → TeOBr + Br⁻", "ωB97M-V": -1.29, "PBE0-D3(BJ)": -1.16, "r²SCAN-D4": -1.18, "B2GP-PLYP-D3(BJ)": -1.12, "CCSD(T)": -1.19}, {"member": "e⁻ + TeO2Br2 → TeO2Br + Br⁻", "ωB97M-V": -1.61, "PBE0-D3(BJ)": -1.57, "r²SCAN-D4": -1.68, "B2GP-PLYP-D3(BJ)": -1.48, "CCSD(T)": -1.49}], "agreement": {"margin": 0.05, "all methods": {"on_each_member's_sign": {"agree": 3, "disagree": 0}, "on_each_pair's_order": {"agree": 2, "disagree": 0, "too_close_to_tell": 1}}, "PBE0-D3(BJ) against ωB97M-V": {"on_each_member's_sign": {"agree": 3, "disagree": 0}, "on_each_pair's_order": {"agree": 2, "disagree": 0, "too_close_to_tell": 1}, "mean_difference": 0.1, "mean_absolute_difference_as_percent_of_the_mean_size": 7.1, "mean_absolute_difference_in_changes_between_members_as_percent_of_their_mean_size": 28.1}, "r²SCAN-D4 against ωB97M-V": {"on_each_member's_sign": {"agree": 3, "disagree": 0}, "on_each_pair's_order": {"agree": 2, "disagree": 0, "too_close_to_tell": 1}, "mean_difference": 0.0367, "mean_absolute_difference_as_percent_of_the_mean_size": 6.0, "mean_absolute_difference_in_changes_between_members_as_percent_of_their_mean_size": 56.2}, "B2GP-PLYP-D3(BJ) against ωB97M-V": {"on_each_member's_sign": {"agree": 3, "disagree": 0}, "on_each_pair's_order": {"agree": 2, "disagree": 0, "too_close_to_tell": 1}, "mean_difference": 0.127, "mean_absolute_difference_as_percent_of_the_mean_size": 9.0, "mean_absolute_difference_in_changes_between_members_as_percent_of_their_mean_size": 28.1}, "CCSD(T) against ωB97M-V": {"on_each_member's_sign": {"agree": 3, "disagree": 0}, "on_each_pair's_order": {"agree": 2, "disagree": 0, "too_close_to_tell": 1}, "mean_difference": 0.0833, "mean_absolute_difference_as_percent_of_the_mean_size": 6.0, "mean_absolute_difference_in_changes_between_members_as_percent_of_their_mean_size": 28.1}}}, {"quantity": "the threshold at 0 K of dissociative ionisation, in eV", "methods_and_checks": ["A threshold is the least energy that an electron has to bring for the parts at rest, with no barrier or resonance calculated, and a negative one means that the step gives out energy. Single points in PySCF, in a triple-zeta basis with diffuse functions (quadruple zeta for CCSD(T)), on ωB97X-D3(BJ) structures, with a shared spin–orbit shift and, unless the value is vertical, zero-point energy. A member may never have been made. Each ion has the lowest form that any start reached. Other isomers weren't searched for, and may lie lower. The check that follows covers only the members that are marked as within it. On 16 measured thresholds of dissociative ionisation (of halomethanes, three hydrides and three carbonyls), ωB97M-V is off by a mean of 0.25 eV (2.1%), which passes the limit of 3% that was set beforehand, as do its trends."], "members": [{"member": "e⁻ + TeBr2 → TeBr⁺ + Br + 2 e⁻", "ωB97M-V": 10.65, "PBE0-D3(BJ)": 10.74, "r²SCAN-D4": 10.69, "B2GP-PLYP-D3(BJ)": 10.64, "CCSD(T)": 10.67}, {"member": "e⁻ + TeOBr2 → TeOBr⁺ + Br + 2 e⁻", "ωB97M-V": 11.01, "PBE0-D3(BJ)": 11.17, "r²SCAN-D4": 11.16, "B2GP-PLYP-D3(BJ)": 10.92, "CCSD(T)": 10.92}, {"member": "e⁻ + TeO2Br2 → TeO2Br⁺ (rearranged) + Br + 2 e⁻", "note": "TeO2Br⁺ has 1 new O–O contact at a bonding distance (1.49 Å). So this value isn't comparable with an intact ion's.", "ωB97M-V": 10.96, "PBE0-D3(BJ)": 11.16, "r²SCAN-D4": 11.25, "B2GP-PLYP-D3(BJ)": 11.24, "CCSD(T)": 11.25}], "agreement": {"margin": 0.05, "all methods": {"on_each_member's_sign": {"agree": 3, "disagree": 0}, "on_each_pair's_order": {"agree": 2, "disagree": 0, "too_close_to_tell": 1}}, "PBE0-D3(BJ) against ωB97M-V": {"on_each_member's_sign": {"agree": 3, "disagree": 0}, "on_each_pair's_order": {"agree": 2, "disagree": 0, "too_close_to_tell": 1}, "mean_difference": 0.15, "mean_absolute_difference_as_percent_of_the_mean_size": 1.4, "mean_absolute_difference_in_changes_between_members_as_percent_of_their_mean_size": 30.6}, "r²SCAN-D4 against ωB97M-V": {"on_each_member's_sign": {"agree": 3, "disagree": 0}, "on_each_pair's_order": {"agree": 2, "disagree": 0, "too_close_to_tell": 1}, "mean_difference": 0.16, "mean_absolute_difference_as_percent_of_the_mean_size": 1.5, "mean_absolute_difference_in_changes_between_members_as_percent_of_their_mean_size": 69.4}, "B2GP-PLYP-D3(BJ) against ωB97M-V": {"on_each_member's_sign": {"agree": 3, "disagree": 0}, "on_each_pair's_order": {"agree": 2, "disagree": 0, "too_close_to_tell": 1}, "mean_difference": 0.06, "mean_absolute_difference_as_percent_of_the_mean_size": 1.2, "mean_absolute_difference_in_changes_between_members_as_percent_of_their_mean_size": 102.8}, "CCSD(T) against ωB97M-V": {"on_each_member's_sign": {"agree": 3, "disagree": 0}, "on_each_pair's_order": {"agree": 2, "disagree": 0, "too_close_to_tell": 1}, "mean_difference": 0.0733, "mean_absolute_difference_as_percent_of_the_mean_size": 1.2, "mean_absolute_difference_in_changes_between_members_as_percent_of_their_mean_size": 105.6}}}, {"quantity": "the threshold at 0 K of dissociative attachment, with the electron on what remains, in eV", "methods_and_checks": ["A threshold is the least energy that an electron has to bring for the parts at rest, with no barrier or resonance calculated, and a negative one means that the step gives out energy. Single points in PySCF, in a triple-zeta basis with diffuse functions (quadruple zeta for CCSD(T)), on ωB97X-D3(BJ) structures, with a shared spin–orbit shift and, unless the value is vertical, zero-point energy. A member may never have been made. Each ion has the lowest form that any start reached. Other isomers weren't searched for, and may lie lower. Thresholds of attachment aren't checked against measurements."], "members": [{"member": "e⁻ + TeBr2 → TeBr⁻ + Br", "ωB97M-V": -0.39, "PBE0-D3(BJ)": -0.18, "r²SCAN-D4": -0.16, "B2GP-PLYP-D3(BJ)": -0.27, "CCSD(T)": -0.36}, {"member": "e⁻ + TeOBr2 → TeOBr⁻ + Br", "note": "The methods disagree on the spin of TeOBr⁻: the triplet is lower in r²SCAN-D4, by up to 0.09 eV. The relaxed TeOBr⁻ is taken as the singlet in every method.", "ωB97M-V": -0.35, "PBE0-D3(BJ)": -0.07, "r²SCAN-D4": 0.04, "B2GP-PLYP-D3(BJ)": -0.18, "CCSD(T)": -0.24}, {"member": "e⁻ + TeO2Br2 → TeO2Br⁻ + Br", "ωB97M-V": -2.83, "PBE0-D3(BJ)": -2.58, "r²SCAN-D4": -2.55, "B2GP-PLYP-D3(BJ)": -2.75, "CCSD(T)": -2.7}], "agreement": {"margin": 0.05, "all methods": {"on_each_member's_sign": {"agree": 2, "disagree": 0, "too_close_to_tell": 1}, "on_each_pair's_order": {"agree": 2, "disagree": 0, "too_close_to_tell": 1}}, "PBE0-D3(BJ) against ωB97M-V": {"on_each_member's_sign": {"agree": 3, "disagree": 0}, "on_each_pair's_order": {"agree": 2, "disagree": 0, "too_close_to_tell": 1}, "mean_difference": 0.247, "mean_absolute_difference_as_percent_of_the_mean_size": 20.7, "mean_absolute_difference_in_changes_between_members_as_percent_of_their_mean_size": 2.8}, "r²SCAN-D4 against ωB97M-V": {"on_each_member's_sign": {"agree": 2, "disagree": 0, "too_close_to_tell": 1}, "on_each_pair's_order": {"agree": 2, "disagree": 0, "too_close_to_tell": 1}, "mean_difference": 0.3, "mean_absolute_difference_as_percent_of_the_mean_size": 25.2, "mean_absolute_difference_in_changes_between_members_as_percent_of_their_mean_size": 6.5}, "B2GP-PLYP-D3(BJ) against ωB97M-V": {"on_each_member's_sign": {"agree": 3, "disagree": 0}, "on_each_pair's_order": {"agree": 2, "disagree": 0, "too_close_to_tell": 1}, "mean_difference": 0.123, "mean_absolute_difference_as_percent_of_the_mean_size": 10.4, "mean_absolute_difference_in_changes_between_members_as_percent_of_their_mean_size": 3.6}, "CCSD(T) against ωB97M-V": {"on_each_member's_sign": {"agree": 3, "disagree": 0}, "on_each_pair's_order": {"agree": 2, "disagree": 0, "too_close_to_tell": 1}, "mean_difference": 0.09, "mean_absolute_difference_as_percent_of_the_mean_size": 7.6, "mean_absolute_difference_in_changes_between_members_as_percent_of_their_mean_size": 4.0}}}]}